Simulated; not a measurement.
{"formula": "Co3Ni", "space_group": "P6_3/mmc", "property": "relaxed structure and formation energy", "method": {"name": "r²SCAN", "program": "dft", "known_error": "On magnetic metals in our tests, it missed measured formation enthalpies by 0.08 eV per atom and volumes by 2% on average. Its competing phases and elements may have used one too. Put on one zero, their energies agreed within 0.13 meV per atom in nine of ten, but about one magnetic run in fifty ended in another state."}, "notes": ["A learned potential took the relaxation's first steps, and DFT finished it. No distortion of lower symmetry was looked for, except any that an order of spins or orbitals brings, so the crystal may be unstable against one.", "The hull is built from a list of measured and predicted phases of these elements, in the same method. Most of those were relaxed by a learned potential and then loosely by DFT, which in a few left the potential's cell as it was.", "In our tests the cohesive energies of 22 transition metals missed by 0.4 eV per atom on average, and a compound carries its elements' errors in proportion.", "The states at the Fermi level are averaged over about 0.1 eV.", "The formation energy is relative to ferromagnetic fcc Co (lower in r²SCAN than its usual form) and ferromagnetic fcc Ni.", "The relaxed crystal is itself among the listed phases, one from the Materials Project.", "r²SCAN puts the magnetic metals Cr, Fe and Co too low in energy beside many of their compounds, so one that has been made can seem unstable, most of all where that element is among its competing phases. In our tests, the formation energies of CoSb, Co₂P, Zr₂Co, HfCo₂, FeGe, FeSi and Cr₃Si lay about 0.1 to 0.2 eV per atom above measured ones, but those of Pt's alloys with Cr or Fe (CrPt₃, FePt, FePt₃ and Fe₃Pt) lay about as far below.", "r²SCAN can give a metal moments that are too large, or that the real one lacks, and can choose the wrong order."], "values": {"formation_energy_eV_per_atom": -0.021, "energy_above_hull_meV_per_atom": 0, "cohesive_energy_eV_per_atom": 4.73, "band_gap_eV": 0.0, "states_at_fermi_level_per_eV_per_atom": 0.5, "unenhanced_sommerfeld_coefficient_mJ_per_K2_per_mol_of_atoms": 1.17, "density_g_per_cm3": 9.22, "volume_Å3_per_atom": 10.6, "magnetic_order": "ferromagnetic", "kind_of_order_is_decided_in_this_method": true, "net_moment_μB_per_formula_unit": 6.06, "dimensions_of_bonding": 3, "is_polar": false, "nearest_neighbours_Å": {"Co–Co": 2.45, "Co–Ni": 2.47}, "neighbours": {"Co": "8 Co (6 at 2.45 and 2 at 2.50 Å) and 4 Ni at 2.47 Å [anticuboctahedron]", "Ni": "12 Co at 2.47 Å [anticuboctahedron]"}, "shortest_distances_of_other_pairs_Å": {"Ni–Ni": 3.49}, "lowest_mixture_of_other_formulas": [{"formula": "CoNi", "space_group": "Pmma", "share_of_atoms": 0.5, "formation_energy_eV_per_atom": -0.024, "structure_is_from": "our own calculations"}, {"formula": "Co", "share_of_atoms": 0.5}], "energy_above_that_mixture_meV_per_atom": -9}, "structure": {"cell": {"a": 4.948, "c": 3.999}, "sites": [["Co", "6h", 0.835, 0.67, 0.25], ["Ni", "2c", "1/3", "2/3", 0.25]], "relaxed_in": "r²SCAN", "before_relaxation": {"source": "a calculated one from the Materials Project", "space_group": "P6_3/mmc", "cell": {"a": 4.946, "c": 4}, "sites": [["Co", "6h", 0.835, 0.67, 0.25], ["Ni", "2c", "1/3", "2/3", 0.25]]}}, "notes_on_the_results": {"notes": ["Another structure of this formula, one from the Materials Project in space group Pm-3m, lies 14 meV per atom above the crystal."]}, "run_times": {"relaxation_and_ground_state": ["The learned potential PET-OMat, first guess at the structure, which DFT may not use (8 atoms): 8 s on 4 vCPUs (AMD EPYC).", "r²SCAN single point, 9 runs: from 7 s to 85 s (both of those: 8 atoms, 640 k-points, spin-polarised, light settings) on 4 vCPUs, summing to 4.8 min.", "r²SCAN single point (16 atoms, 320 k-points, spin-polarised, light settings): 10 s on 16 vCPUs (AMD EPYC).", "r²SCAN relaxation, 3 runs (8 atoms, spin-polarised): from 21 s (640 k-points, 6 steps) to 94 s (640 k-points, 10 steps) on 4 vCPUs, summing to 2.6 min.", "r²SCAN relaxation, 2 runs (16 atoms, spin-polarised): 12 s (320 k-points, 7 steps) and 37 s (252 k-points, 5 steps) on 16 vCPUs.", "r²SCAN single point, 2 runs (spin-polarised, light settings): 59 s (8 atoms, 640 k-points) and 63 s (16 atoms, 320 k-points) on 4 vCPUs (Intel Xeon).", "r²SCAN single point, 3 runs (spin-polarised, light settings): from 18 s to 3.9 min (both of those: 16 atoms, 320 k-points) on 16 vCPUs (AMD EPYC), summing to 5.9 min.", "r²SCAN single point, with its SCF unconverged (8 atoms, 640 k-points, spin-polarised, light settings): 5.0 min on 4 vCPUs (Intel Xeon Platinum 8488C).", "r²SCAN single point with band energies (8 atoms, 1,300 k-points, bands at 213 k-points, spin-polarised): 25 s on 4 vCPUs (AMD EPYC 9R45).", "Together these used 2.8 vCPU-hours."]}}